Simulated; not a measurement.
{"reaction": "[AuI(H₂O)] + I⁻ ⇌ [AuI₂]⁻ + H₂O", "what": "Binding of I⁻, to give Au(I) with 2 × iodide, at a net charge of −1", "ligand": {"name": "iodide", "as_a_neutral_molecule": "HI", "SMILES_without_its_movable_protons,_and_with_its_donors_numbered": "[I-:1]"}, "about": "An equilibrium in water at 25 °C and infinite dilution, of the sort that decides what wet etches, cleans and polishes dissolve and keep in solution. A complex here has one central atom, and is given in its lowest form found, with whatever number of bound waters that has. Ions and ligands are crossed to fill series, so many of these species would really precipitate, polymerise or react further, or form too slowly to be seen, and none of that is considered.", "series": ["Binding of I⁻, to give M(I) with 2 × iodide, at a net charge of −1", "Binding of L, with a charge of −1, to give Au(I) with 2 × L, at a net charge of −1", "Binding of I⁻, to give Au(I) with n × iodide, at a net charge of +1 − n"], "method": {"solvent": "There are two models of the water, both inside a continuum. The fuller one gives each solute 12 explicit outer waters, beyond any that are bound to its centre. The other has no outer waters. The continuum has no hydrogen bonds, and hydrates small or highly charged ions too weakly, so without outer waters a reaction that neutralises charge is often too favourable by many powers of ten.", "structures": "The learned potential OrbMol-v2, with a cheap continuum and corrections from DFT, searched the number of bound waters, the donors, the protons' places, the shape and the conformation. The lowest forms were then relaxed in B3LYP-D4 by PySCF, in C-PCM water with SMD's radii, with def2-SVP on H to F, def2-TZVP on heavier atoms (less the main groups' f functions), and diffuse functions on N, chalcogens and halogens. They were ranked by their free energy in ωB97M-V, the main method, less 8 kJ/mol for each bound water, which is our estimate of its gain from outer waters. The lowest was given outer waters, as were any close second and any likely form with one or two more bound waters, which may last only among outer ones. The lowest of those was then taken, by that method and the potential's vibrations, or by DFT's own where those were in doubt. It's used in every method. The model with no outer waters uses the form from which that cluster was begun, which needn't be its own lowest. Except under its clusters, a species is described below as it is with no outer waters.", "outer_waters": "The learned potential searched about 250 arrangements of the outer waters on that form, and B3LYP-D4 relaxed the whole of the likeliest cluster in which the solute keeps its protons and ligands. Its vibrations are from one-sided differences of DFT's forces, less the potential's estimate of their anharmonic error. A solute X has the chemical potential of X(H₂O)₁₂, less that of (H₂O)₁₂ at a twelfth of the liquid's concentration. One minimum so stands for the liquid's many arrangements. Bound waters may come off as it relaxes, which leaves more than 12 outer ones, and those further ones are subtracted at water's own chemical potential. The solute's conformation isn't searched again among the waters, so it may keep an inner hydrogen bond that they would really open. A free ligand, or an ion with only water's ligands, usually has the mean of two or three independent searches. Any CCSD(T) value with outer waters is ωB97M-V's, plus what CCSD(T) changes in the reaction without them, in which each proton is for this counted as H₃O⁺ less H₂O. There is none if a species has another form among the waters.", "free_energies": "All methods share the terms for nuclear motion: a rigid rotor with B3LYP-D4's unscaled harmonic vibrations, from differences of its forces, with Grimme's free-rotor entropy for modes under about 100 cm⁻¹. Small imaginary wavenumbers, which waters' nearly free turns often give, count as real. The terms include the spin's multiplicity and the symmetry number, which for a complex and its clusters is that of its donors on the nearest ideal polyhedron, halved if it's chiral and its ligand isn't. A linear complex has the whole molecule's, if that is larger. Other forms, conformers and orbital degeneracy aren't counted. Solutes are at 1 mol/L, and water is the pure liquid.", "energies": "Final energies are single points by PySCF, in the def2-TZVPD basis with density fitting, in SMD's continuum of water at 25 °C, with SMD18's radii for Br and I and at least 2 Å for each metal. Elements past Kr have def2's scalar-relativistic core potentials, and there is no other relativity, no spin–orbit coupling and no counterpoise correction. The second continuum is C-PCM, with 1.2 times the van der Waals radii (1.32 Å for H, and at least 2.4 Å for metals) and no surface tensions. The values in a vacuum are on the same structures. There most ions with two or more negative charges don't bind their last electrons, which only the basis holds in. CCSD(T) is a composite estimate of its basis limit in a vacuum, with ωB97M-V's solvation energy added: Hartree–Fock in quadruple zeta, MP2's correlation extrapolated from triple and quadruple zeta (both by PySCF), and Psi4's DLPNO-CCSD(T) less its local MP2 in triple zeta, with its normal cut-offs, but for a tight one on pairs and looser ones on triples. The bases are jun-cc-pV(n+d)Z for H, B to F and Al to Cl, cc-pwCVnZ for the d block, and aug-cc-pwCVnZ less its highest diffuse shell for the heavier p block, with core potentials from Cu on. The d block's outer cores and the heavier p block's d shells are correlated, and other cores are frozen. On 14 small reactions of ours, the local approximation was 0.014 eV (0.6% of their mean size) from canonical CCSD(T) on average, and at most 0.04 eV (3%), and bound every complex a little too weakly. ωB97M-V was repeated in def2-QZVPPD, as a check of the basis. Psi4 repeated ωB97M-V as a second code, with PCMSolver's IEF-PCM on the same spheres, in the median of five tilings. It began from PySCF's orbitals in a small basis, and took from PySCF SMD's surface tensions and any core potentials' integrals.", "water": "With outer waters, a water molecule's chemical potential is the step from (H₂O)₁₂ to (H₂O)₁₃, by the means of about 16 searches of each. Without them, it's that of one molecule in the continuum, at 55.34 mol/L.", "properties": "Charges, spins and Wiberg's bond orders are of ωB97M-V's orbitals in SMD, in intrinsic atomic orbitals that are built on the free atoms' Hartree–Fock orbitals. The frontier levels are that calculation's too, where the lowest empty one is often a diffuse state, and the dipole is about the centre of mass.", "tests": "Of 464 species that were searched again with twice the starts, 13 came out over 14 kJ/mol lower with outer waters, which is 2.5 powers of ten in a constant, and 13 as much higher. The largest fall was 25 kJ/mol. Of 925 searches of outer waters on ions that had several, 1 ended over 25 kJ/mol above their middle one, or the lower of two. Such a stray is left out, but wouldn't be noticed in a complex with a ligand, which nearly always has only one. In 189 reactions with no outer waters, ωB97M-V/def2-QZVPPD was 2.9 kJ/mol from the main method on average (4.2% of their free energies' mean size). In 189 reactions with no outer waters, ωB97M-V by Psi4 was 0.9 kJ/mol from the main method on average (1.3% of their free energies' mean size).", "runs": "The runs below include those on rival forms, whose warnings needn't apply to the forms that are used."}, "results": [{"model": "with 12 outer waters", "equation": "[AuI(H₂O)] + I⁻ ⇌ [AuI₂]⁻ + H₂O", "known_error": "Against 553 binding constants that were measured, or follow from measured constants, ωB97M-V's values with 12 outer waters were 2.5 powers of ten off on average (50% of their mean size), with a mean error of +1.8. The other methods' average misses were: PBE0-D3(BJ) 3.3, r²SCAN-D4 2.9, CCSD(T) 2.5 (on 131). Between like-charged cases that differ only in the ion or the ligand, the 2741 changes were off by 67% of their measured mean size, and 92% of the 1754 of a power of ten or more had the right sign. Within one oxidation state, the 2708 changes were off by 67% of their measured mean size, and 92% of the 1736 of a power of ten or more had the right sign. The check of ωB97M-V, whose marks were 2 powers of ten, 50% and 85%, was missed. For the 270 with a ligand that we class, like this one, as binding by one donor, the mean error was +0.3, with a standard deviation of 1.9. For the 16 with this case's charges, the mean error was −0.1, with a standard deviation of 2.0. For the 4 with this ligand, the mean error was −0.8. Too few have this ion to give an error for those.", "scatter": "Independent searches of one solute's outer waters scatter by about 6 kJ/mol, which here is a standard deviation of about 1.5 in the value.", "log₁₀ K of binding": {"ωB97M-V": 10.4, "PBE0-D3(BJ)": 11.0, "r²SCAN-D4": 9.8, "CCSD(T)": 11.7}, "agreement": "The 4 methods agree in sign, and span 1.9, or 18% of ωB97M-V's value. They share the structures and the model of the water, whose errors aren't in that spread."}, {"model": "with no outer waters", "equation": "[AuI(H₂O)] + I⁻ ⇌ [AuI₂]⁻ + H₂O", "known_error": "Against 553 binding constants that were measured, or follow from measured constants, ωB97M-V's values with no outer waters were 9.3 powers of ten off on average (185% of their mean size), with a mean error of +9.3. The other methods' average misses were: PBE0-D3(BJ) 10.0, r²SCAN-D4 10.1, LC-ωPBE-D3(BJ) 10.4, CCSD(T) 9.1 (on 188). Between like-charged cases that differ only in the ion or the ligand, the 2741 changes were off by 121% of their measured mean size, and 93% of the 1754 of a power of ten or more had the right sign. Within one oxidation state, the 2708 changes were off by 120% of their measured mean size, and 93% of the 1736 of a power of ten or more had the right sign. The check of ωB97M-V, whose marks were 2 powers of ten, 50% and 85%, was missed. For the 270 with a ligand that we class, like this one, as binding by one donor, the mean error was +6.9, with a standard deviation of 5.1. For the 16 with this case's charges, the mean error was +8.7, with a standard deviation of 4.2. For the 4 with this ligand, the mean error was +4.8. Too few have this ion to give an error for those.", "log₁₀ K of binding": {"ωB97M-V": 14.1, "PBE0-D3(BJ)": 15.5, "r²SCAN-D4": 14.7, "LC-ωPBE-D3(BJ)": 14.7, "CCSD(T)": 15.4}, "agreement": "The 5 methods agree in sign, and span 1.4, or 10% of ωB97M-V's value. They share the structures and the model of the water, whose errors aren't in that spread.", "in_another_continuum": {"ωB97M-V in C-PCM": 13.0}, "repeats": {"ωB97M-V": 14.09, "ωB97M-V/def2-QZVPPD": 14.35, "ωB97M-V by Psi4": 14.62}}], "free_energy's_parts_kJ_per_mol": {"ωB97M-V energy in a vacuum": -184.6, "ωB97M-V SMD solvation": 102.9, "B3LYP-D4 nuclear motion, with spin and symmetry": 1.2, "total with no outer waters": -80.5, "ωB97M-V change to the model with outer waters": 21.2, "total with 12 outer waters": -59.2}, "species": [{"species": "[AuI(H₂O)]", "spin": "singlet", "coordination_number": 2, "shape": "linear", "opposite_each_other": ["H₂O and I"], "bonds_to_the_centre": [{"donor": "I", "B3LYP-D4_lengths_Å": [2.568], "ωB97M-V_bond_orders": [0.63]}, {"donor": "H₂O", "B3LYP-D4_lengths_Å": [2.159], "ωB97M-V_bond_orders": [0.22]}], "ωB97M-V_charges_e": {"Au": 0.4, "I": -0.55, "H₂O": 0.15}, "most_positive_proton": {"on": "O", "ωB97M-V_charge_e": 0.448, "B3LYP-D4_bond_length_Å": 0.974}, "ωB97M-V_levels_eV": {"highest filled": -8.926, "lowest empty": 0.386}, "ωB97M-V_dipole_D": 10.41, "ωB97M-V_SMD_solvation_energy_kJ_per_mol": -74.7, "CCSD_T1_diagnostic": 0.0133, "B3LYP-D4_zero_point_energy_kJ_per_mol": 66.1, "symmetry_number": 1, "searched": {"relaxations by the learned potential": 264, "constitutions ranked by DFT": 5, "forms that DFT began to relax": 6}, "its_clusters_with_outer_waters": [{"hydrogen_bonds_given_to_the_outer_waters": 2, "hydrogen_bonds_taken_from_them": 1, "ωB97M-V_charge_on_them_e": 0.14, "B3LYP-D4_bonds_to_the_centre_Å": {"I": [2.579], "H₂O": [2.128]}, "ωB97M-V_chemical_potential_less_that_with_no_outer_waters_kJ_per_mol": 4.5}]}, {"species": "I⁻", "spin": "singlet", "ωB97M-V_most_negative_donor's_charge_e": -1.0, "ωB97M-V_levels_eV": {"highest filled": -8.031, "lowest empty": 1.075}, "ωB97M-V_dipole_D": 0.0, "ωB97M-V_SMD_solvation_energy_kJ_per_mol": -234.9, "CCSD_T1_diagnostic": 0.0065, "B3LYP-D4_zero_point_energy_kJ_per_mol": 0.0, "symmetry_number": 1, "its_clusters_with_outer_waters": [{"hydrogen_bonds_given_to_the_outer_waters": 0, "hydrogen_bonds_taken_from_them": 4, "ωB97M-V_charge_on_them_e": -0.2, "ωB97M-V_chemical_potential_less_that_with_no_outer_waters_kJ_per_mol": -5.4}, {"hydrogen_bonds_given_to_the_outer_waters": 0, "hydrogen_bonds_taken_from_them": 5, "ωB97M-V_charge_on_them_e": -0.24, "ωB97M-V_chemical_potential_less_that_with_no_outer_waters_kJ_per_mol": -13.8}, {"hydrogen_bonds_given_to_the_outer_waters": 0, "hydrogen_bonds_taken_from_them": 4, "ωB97M-V_charge_on_them_e": -0.22, "ωB97M-V_chemical_potential_less_that_with_no_outer_waters_kJ_per_mol": -7.8}]}, {"species": "[AuI₂]⁻", "spin": "singlet", "coordination_number": 2, "shape": "linear", "bonds_to_the_centre": [{"donor": "I", "B3LYP-D4_lengths_Å": [2.627, 2.627], "ωB97M-V_bond_orders": [0.47, 0.47]}], "ωB97M-V_charges_e": {"Au": 0.25, "I, on average": -0.62}, "ωB97M-V_levels_eV": {"highest filled": -8.455, "lowest empty": 0.73}, "ωB97M-V_dipole_D": 0.01, "ωB97M-V_SMD_solvation_energy_kJ_per_mol": -175.9, "CCSD_T1_diagnostic": 0.0119, "B3LYP-D4_zero_point_energy_kJ_per_mol": 2.5, "B3LYP-D4_symmetric_stretch_of_the_bonds_to_the_centre_cm⁻¹": 138, "symmetry_number": 2, "searched": {"relaxations by the learned potential": 264, "constitutions ranked by DFT": 4, "forms that DFT began to relax": 5}, "B3LYP-D4_harmonic_wavenumbers_cm⁻¹": "48 49 138 191", "B3LYP-D4_atoms_Å": "Au 0.000 0.000 0.000; I -1.899 -1.106 1.439; I 1.903 1.106 -1.433", "its_clusters_with_outer_waters": [{"hydrogen_bonds_given_to_the_outer_waters": 0, "hydrogen_bonds_taken_from_them": 6, "ωB97M-V_charge_on_them_e": -0.19, "B3LYP-D4_bonds_to_the_centre_Å": {"I": [2.628, 2.629]}, "ωB97M-V_chemical_potential_less_that_with_no_outer_waters_kJ_per_mol": 7.6}], "the_first_cluster's_B3LYP-D4_atoms_Å": "Au 0.000 0.000 0.000; I -0.319 -2.335 1.164; I 0.306 2.331 -1.175; O -3.007 2.212 0.832; H -3.116 1.294 1.196; H -2.110 2.229 0.457; O -4.578 1.687 -1.456; H -3.884 1.366 -2.075; H -4.068 1.973 -0.665; O 1.086 -2.918 -2.347; H 0.833 -2.757 -1.422; H 1.249 -2.014 -2.730; O -5.012 -0.911 -0.507; H -4.333 -1.389 -1.026; H -4.976 0.008 -0.865; O 1.391 -0.513 -3.585; H 1.248 0.217 -2.960; H 0.556 -0.552 -4.119; O 3.334 -4.542 -2.424; H 2.558 -3.935 -2.394; H 4.104 -3.956 -2.388; O -0.986 -0.808 -4.939; H -1.565 -0.274 -4.351; H -1.147 -1.731 -4.644; O -1.284 -3.300 -3.663; H -1.434 -4.203 -3.982; H -0.405 -3.306 -3.205; O -2.484 0.518 -2.945; H -1.744 0.991 -2.524; H -2.542 -0.339 -2.453; O -3.530 -0.311 1.736; H -4.079 -0.605 0.964; H -2.738 -0.873 1.704; O -3.199 4.086 2.866; H -2.786 3.686 3.645; H -3.113 3.401 2.161; O -2.719 -1.961 -1.757; H -2.303 -2.532 -2.447; H -2.134 -2.043 -0.984"}], "run_times": ["a search by a learned potential (OrbMol-v2, with a cheap continuum), with single points by B3LYP-D4 in C-PCM water in PySCF, 3 runs (3 to 5 atoms): 18 to 45 s each on 8 vCPUs (AMD EPYC).", "relaxation of the likeliest forms by B3LYP-D4 in C-PCM water, in PySCF, 5 runs (3 to 8 atoms): 17 to 113 s each on 4 vCPUs (AMD EPYC).", "a search by a learned potential (OrbMol-v2, with a cheap continuum), with single points and forces by B3LYP-D4 in C-PCM water in PySCF, 2 runs (6 to 8 atoms): 47 to 58 s each on 8 vCPUs (AMD EPYC).", "vibrations by B3LYP-D4 in C-PCM water, in PySCF, 3 runs (3 to 5 atoms): 5 to 45 s each on 4 vCPUs (AMD EPYC).", "def2-TZVPD single points in PySCF, in four functionals in SMD water, and in ωB97M-V also in C-PCM and a vacuum, 4 runs (1 to 5 atoms): 9 to 71 s each on 4 vCPUs (AMD EPYC, Intel Xeon).", "a search for forms with more bound waters by a learned potential (OrbMol-v2, with a cheap continuum), with single points by B3LYP-D4 in C-PCM water in PySCF, 2 runs (6 to 8 atoms): 20 to 22 s each on 8 vCPUs (AMD EPYC).", "a search of outer waters by a learned potential (OrbMol-v2, with a cheap continuum), 5 runs (37 to 41 atoms): 345 to 564 s each on 32 vCPUs (AMD EPYC, Intel Xeon).", "relaxation with outer waters by B3LYP-D4 in C-PCM water, in PySCF, 5 runs (37 to 41 atoms): 264 to 668 s each on 16 vCPUs (AMD EPYC, Intel Xeon).", "vibrations with outer waters by B3LYP-D4 in C-PCM water, in PySCF, 5 runs (37 to 41 atoms): 628 to 1,395 s each on 32 vCPUs (AMD EPYC, Intel Xeon).", "def2-TZVPD single points in PySCF, in three functionals in SMD water, 2 runs (39 to 41 atoms): 510 to 559 s each on 16 vCPUs (AMD EPYC, Intel Xeon).", "single point by B3LYP-D4 in C-PCM water, in PySCF (1 atoms): 11 s on 4 vCPUs (Intel Xeon).", "def2-TZVPD single points in PySCF, in three functionals in SMD water, 3 runs (37 atoms): 615 to 781 s each on 8 vCPUs (AMD EPYC).", "ωB97M-V/def2-QZVPPD single point in SMD water, in PySCF, 4 runs (1 to 5 atoms): 7 to 54 s each on 4 vCPUs (AMD EPYC, Intel Xeon)."]}